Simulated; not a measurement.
{"formula": "ScMgRu", "space_group": "Cmcm", "property": "orbital make-up of the electronic states", "method": {"name": "r²SCAN, with Löwdin's projections of the states", "program": "our DFT code", "known_error": "In our tests on 61 crystals, our DFT code and VASP agreed within 0.05 eV on a centre and 1 point on a share nine times in ten, but another choice of orbitals often changes a share by 10 to 60% of itself, and typically moves a centre by 0.1 eV, or by 0.3 for an early metal's d and 0.7 for a metal's p."}, "notes": ["Our DFT code projects the states on free atoms' orbitals, made orthogonal by Löwdin's method, and our own script averages over energy, so counts and shares are approximate.", "A shell's centre is the mean energy of the middle 80% of its filled states, over all its element's atoms, and its marks are the means around their 10% and 90% points. Its count includes its share of the bonds, so a formally empty shell has one too.", "Energies are from the Fermi level, and states are counted down to −12 eV, or −17 for Sc 3d. A shell may have gaps between its marks, so its centre is a mean and needn't be a level. Weight in a distant band can pull a mark far out, and the centre too.", "Densities of states are of both spins, and are converged to about 5%, except beside narrow peaks and in dips. Those at the Fermi level are averaged over about 0.1 eV, so beside a steep edge they take in its tail.", "The d shell of Sc is wide enough to take in part of the neighbours' states, so its weight in the filled states and at the Fermi level can be too high."], "caution": "Some of these results are doubtful; see the notes after them.", "structure": {"cell": {"a": 3.297, "b": 14.198, "c": 4.523}, "sites": [["Sc", "4c", 0, 0.0732, 0.25], ["Mg", "4c", 0, 0.7672, 0.25], ["Ru", "4c", 0, 0.4175, 0.25]], "relaxed_in": "r²SCAN", "starting_structure": "a calculated one from the Alexandria database"}, "values": {"filled_shells": {"Sc 3d": {"electrons_per_atom": 1.9, "centre_eV": -1.77, "lower_mark_eV": -3.1, "upper_mark_eV": -0.4}, "Ru 4d": {"electrons_per_atom": 7.8, "centre_eV": -1.69, "lower_mark_eV": -2.9, "upper_mark_eV": -0.6}}, "states_at_the_fermi_level_per_eV_per_atom": 0.45, "mean_states_per_eV_per_atom_in_ranges_from_the_fermi_level": {"−1.5 to 0 eV": 1.13, "−0.3 to 0 eV": 0.57, "0 to 0.3 eV": 0.39, "0 to 1.5 eV": 0.37}, "shares_at_the_fermi_level_percent": {"Sc 3d": 29, "Ru 4d": 27, "the rest": 45}, "states_at_the_fermi_level_per_eV_per_atom_of_its_element": {"Sc 3d": 0.39, "Ru 4d": 0.36}}, "ground_state": {"method": "r²SCAN", "program": "our DFT code", "energy_above_hull_meV_per_atom": 36, "magnetic_order": "none"}, "notes_on_the_results": {"notes": ["Within 1.5 eV of the Fermi level the density of states, per eV and atom and averaged over about 0.1 eV, is highest (1.69) at the lower end of that range. Within 1.5 eV of the Fermi level it is lowest (0.11) at +0.95 eV.", "The rest of the states lies in shells that aren't named, such as most elements' outer s, or in no orbital, as between the atoms. At the Fermi level it is so large that the named shells are a poor description. Most metals' empty p shells aren't projected on, so their neighbours' counts and shares take in part of that weight."]}, "run_times": {"this_property": ["Our DFT code, r²SCAN single point with density of states (6 atoms, 968 k-points, 6,000-point k-mesh for the density of states): 26 s on 16 vCPUs (AMD EPYC)."]}}